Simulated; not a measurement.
{"formula": "Cs2TeI6", "space_group": "Fm-3m", "property": "an insulator's gap by GW with its levels iterated, and r²SCAN's screening held", "method": {"name": "evGW₀, starting from the crystal as relaxed in r²SCAN+rVV10", "program": "VASP 6.6.1; our DFT code", "as_run": ["evGW₀, by VASP on top of our DFT code's G₀W₀, on the structure that r²SCAN+rVV10 relaxed in our DFT code, without spin–orbit coupling or phonons. The levels in G are iterated, while the orbitals and the screening stay r²SCAN's."], "by_quantity": ["band gap, least direct gap: evGW₀"], "in_general": "The quasiparticle levels are put back into the Green's function until they reproduce themselves, while the orbitals and the screening stay r²SCAN's. That suits s and p semiconductors, and fails where r²SCAN's bands are poor. Spin–orbit coupling and phonons are left out. On nine simple solids it missed measured gaps, with phonons' effect removed, by 0.1 eV on average and 0.4 at worst. Our DFT code calculates the first step and VASP the further cycles. Our own scripts extrapolate the first step in plane waves and k-points, add the cycles' change, and interpolate onto denser bands."}, "notes": ["evGW₀, by VASP on top of our DFT code's G₀W₀, on the structure that r²SCAN+rVV10 relaxed in our DFT code, without spin–orbit coupling or phonons. The levels in G are iterated, while the orbitals and the screening stay r²SCAN's."], "values": {"band_gap_by_evGW₀_in_eV": 2.38, "least_direct_gap_by_evGW₀_in_eV": 2.92}, "structure": {"cell": {"a": 11.683}, "sites": [["Cs", "8c", 0.25, 0.25, 0.25], ["Te", "4a", 0, 0, 0], ["I", "24e", 0.252, 0, 0]], "relaxed_in": "r²SCAN+rVV10", "starting_structure": "a calculated one from the Materials Project"}, "notes_on_the_results": {"notes": ["Band gap by evGW₀: 2.38 eV, indirect, from W to L. The least direct gap is 2.92 eV, at L. In r²SCAN+rVV10 the valence-band top lies elsewhere, at Γ.", "Between the two edge states r²SCAN gives a gap of 1.48 eV, one step of GW from it gives 2.22 and evGW₀ gives 2.38.", "One step keeps only the share Z of the correction, 0.76 at the top and 0.78 at the bottom, and iterating the levels restores part of the rest.", "Convergence: the first step is our DFT code's, extrapolated in its k-mesh and basis, with a remainder that is fitted to higher cutoffs in small cells. What the cycles add to it is VASP's, on 4 k-points with the screening cut off at 100 eV. The numerical error is about ±0.18 eV, its largest part from the first step's extrapolations.", "Spin–orbit coupling narrows r²SCAN's gap by 0.22 eV, which isn't included."], "on_the_method": {"caveats": ["The numerical error is about ±0.18 eV, its largest part from the first step's extrapolations."], "uncertainty_of_the_calculation": {"band gap": "0.18 eV"}}}, "run_times": {"this_calculation": ["Our DFT code, G₀W₀@r²SCAN quasiparticle energies with their ground state, 4 runs (9 atoms): from 24 s (1 k-point, 973 bands, 100 eV screening cutoff) to 81 s (1 k-point, 1,987 bands, 165 eV screening cutoff) on 4 vCPUs (Intel Xeon), summing to 3.4 min.", "Our DFT code, G₀W₀@r²SCAN quasiparticle energies with their ground state, 2 runs (9 atoms): 25 s (3×3×3 k-mesh, 973 bands, 100 eV screening cutoff) and 50 s (1 k-point, 3,863 bands, 260 eV screening cutoff) on 16 vCPUs.", "Our DFT code, r²SCAN+rVV10 single point with band energies (9 atoms, 3×3×3 k-mesh, bands at 4 k-points): 7 s on 4 vCPUs (Intel Xeon).", "Our DFT code, r²SCAN single point, 2 runs (9 atoms): 7 s (3×3×3 k-mesh) and 9 s (5×5×5 k-mesh) on 4 vCPUs (Intel Xeon).", "Our DFT code, r²SCAN single point with band energies, 3 runs (9 atoms, 3×3×3 k-mesh): from 9 s (bands at 15 k-points) to 11 s (bands at 22 k-points) on 4 vCPUs (Intel Xeon), summing to 30 s.", "Our DFT code, r²SCAN+SOC single point with band energies (9 atoms, 3×3×3 k-mesh, with a search for the band edges over many further k-points): 29 s on 16 vCPUs (Intel Xeon)."]}}